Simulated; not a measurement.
{"formula": "C13H13BrO4S", "space_group": "P-1", "property": "relaxed structure and formation energy", "method": {"name": "r²SCAN+rVV10", "program": "dft", "known_error": "On molecular and organic crystals with hydrogen in our tests, none with a Hubbard U, it put 14 formation energies 0.1 eV per atom below their measured enthalpies, and made volumes 5% too small, on average. Its competing phases and elements may have used any of our builds. Put on one zero, their energies agreed within 0.13 meV per atom in nine of ten, but about one magnetic run in fifty ended in another state."}, "notes": ["A learned potential took the relaxation's first steps, and DFT finished it. No distortion of lower symmetry was looked for, except any that an order of spins or orbitals brings, so the crystal may be unstable against one.", "The hull is built from a list of measured and predicted phases of these elements, in the same method. Most of those were relaxed by a learned potential and then loosely by DFT, which in a few left the potential's cell as it was.", "The formation energy leaves out zero-point energy, which matters with so much hydrogen.", "The cohesive energy is relative to free atoms, and not to free molecules.", "An organic compound can lie far above the hull and still keep, since its bonds change only over high barriers.", "The groups are judged by their atoms' distances, and leave out bonds to metals.", "A label such as C1 counts that element's sites, in the structure's order.", "The formation energy is relative to graphite, H₂ molecules, O₂ molecules, orthorhombic S₈ and solid Br₂.", "Our list of phases has no other structure of this formula, so none was compared.", "In a crystal of molecules, the gap in r²SCAN+rVV10 was typically 35 to 45% narrower than by G₀W₀ in our tests."], "structure": {"cell": {"a": 8.364, "b": 9.436, "c": 9.757, "alpha": 69.28, "beta": 78.01, "gamma": 65.7}, "sites": [["C", "2i", 0.0112, 0.258, 0.0127], ["C", "2i", 0.0193, 0.8741, 0.3021], ["C", "2i", 0.0324, 0.2266, 0.5703], ["C", "2i", 0.0369, 0.723, 0.565], ["C", "2i", 0.1483, 0.9263, 0.314], ["C", "2i", 0.1643, 0.7762, 0.5768], ["C", "2i", 0.2158, 0.8771, 0.4501], ["C", "2i", 0.2378, 0.0294, 0.2157], ["C", "2i", 0.3488, 0.0359, 0.2957], ["C", "2i", 0.3822, 0.3061, 0.2062], ["C", "2i", 0.4089, 0.5543, 0.1818], ["C", "2i", 0.4643, 0.3929, 0.7787], ["C", "2i", 0.471, 0.1228, 0.2592], ["H", "2i", -0.0102, 0.6446, 0.6605], ["H", "2i", 0.0011, 0.6574, 0.93], ["H", "2i", 0.0077, 0.6772, 0.1034], ["H", "2i", 0.0393, 0.0877, 0.8003], ["H", "2i", 0.08, 0.8057, 0.9409], ["H", "2i", 0.22, 0.7411, 0.6799], ["H", "2i", 0.2792, 0.5939, 0.2394], ["H", "2i", 0.3343, 0.437, 0.8344], ["H", "2i", 0.3923, 0.5993, 0.064], ["H", "2i", 0.4522, 0.4382, 0.6602], ["H", "2i", 0.4309, 0.9111, 0.8302], ["H", "2i", 0.4558, 0.9129, 0.6462], ["H", "2i", 0.512, 0.2601, 0.8135], ["O", "2i", 0.2445, 0.3805, 0.1479], ["O", "2i", 0.2315, 0.9768, 0.9734], ["O", "2i", 0.3363, 0.9449, 0.439], ["O", "2i", 0.4805, 0.3768, 0.227], ["S", "2i", 0.2327, 0.11, 0.0241], ["Br", "2i", 0.2099, 0.3003, 0.5791]], "relaxed_in": "r²SCAN+rVV10", "before_relaxation": {"source": "a measured one from the Crystallography Open Database", "space_group": "P-1", "cell": {"a": 8.356, "b": 9.562, "c": 10.019, "alpha": 71.64, "beta": 78.62, "gamma": 65.3}, "sites": [["C", "2i", 0.0031, 0.2565, 0.0298], ["C", "2i", 0.0234, 0.8786, 0.2939], ["C", "2i", 0.0248, 0.2206, 0.5861], ["C", "2i", 0.047, 0.7312, 0.5436], ["C", "2i", 0.1508, 0.9315, 0.3074], ["C", "2i", 0.1718, 0.7845, 0.5578], ["C", "2i", 0.2193, 0.8852, 0.4379], ["C", "2i", 0.2378, 0.0334, 0.2155], ["C", "2i", 0.3476, 0.042, 0.2935], ["C", "2i", 0.3767, 0.3068, 0.218], ["C", "2i", 0.4094, 0.5504, 0.1871], ["C", "2i", 0.455, 0.3981, 0.7887], ["C", "2i", 0.4693, 0.1276, 0.2614], ["H", "2i", 0.01, 0.6618, 0.6221], ["H", "2i", 0.0125, 0.6679, 0.9169], ["H", "2i", 0.0248, 0.6854, 0.0679], ["H", "2i", 0.0273, 0.091, 0.7928], ["H", "2i", 0.076, 0.8004, 0.9271], ["H", "2i", 0.2222, 0.7539, 0.6447], ["H", "2i", 0.2985, 0.5917, 0.2452], ["H", "2i", 0.3459, 0.4396, 0.8468], ["H", "2i", 0.3836, 0.5916, 0.0867], ["H", "2i", 0.4308, 0.4394, 0.689], ["H", "2i", 0.4421, 0.9069, 0.8154], ["H", "2i", 0.4667, 0.9029, 0.6541], ["H", "2i", 0.4993, 0.2813, 0.8146], ["O", "2i", 0.2304, 0.3797, 0.1771], ["O", "2i", 0.2329, 0.9877, 0.9738], ["O", "2i", 0.3382, 0.9528, 0.4307], ["O", "2i", 0.4824, 0.3758, 0.2273], ["S", "2i", 0.2278, 0.1161, 0.0322], ["Br", "2i", 0.1993, 0.295, 0.5973]]}}, "values": {"formation_energy_eV_per_atom": -0.238, "energy_above_hull_meV_per_atom": 239, "cohesive_energy_eV_per_atom": 4.82, "band_gap_eV": 3.52, "gap_is_direct": false, "least_direct_gap_eV": 3.62, "density_g_per_cm3": 1.75, "volume_Å3_per_atom": 10.23, "magnetic_order": "none", "covalent_groups_of_non_metals_per_formula_unit": {"C13H13BrO4S": 1}, "dimensions_of_bonding": 0, "is_polar": false, "nearest_neighbours_Å": {"C–H": 1.08, "C–O": 1.21, "C–C": 1.36, "O–S": 1.51, "C–Br": 1.91}, "neighbours": {"C1": "3 H at 1.09 Å and 1 S at 1.80 Å", "C2, C4 and C6": "1 H at 1.08 Å and 2 C at 1.38 to 1.40 Å (C–C–C 116 to 120°)", "C3": "2 C at 1.38 and 1.40 Å (124° apart) and 1 Br at 1.91 Å", "C5": "3 C (2 at 1.40 and 1 at 1.44 Å)", "C7 and C9": "1 O at 1.37 Å and 2 C at 1.36 to 1.47 Å", "C8": "2 C at 1.36 and 1.44 Å (107° apart) and 1 S at 1.75 Å", "C10": "2 O at 1.21 and 1.33 Å (124° apart) and 1 C at 1.51 Å", "C11": "2 H at 1.09 Å (108° apart), 1 O at 1.46 Å and 1 C at 1.50 Å (O–C–C 107°)", "C12": "3 H at 1.09 Å and 1 C at 1.50 Å", "C13": "2 H at 1.09 and 1.11 Å (107° apart) and 2 C at 1.47 and 1.51 Å (C–C–C 114°)", "H1, H2, H3, H4, H5, H6, H7, H8, H9, H10, H11, H12 and H13": "1 C at 1.08 to 1.11 Å", "O1": "1 C at 1.21 Å", "O2": "1 S at 1.51 Å", "O3 and O4": "2 C at 1.33 to 1.46 Å (107 to 116° apart)", "S": "1 O at 1.51 Å and 2 C at 1.75 and 1.80 Å", "Br": "1 C at 1.91 Å"}, "lowest_mixture_of_other_formulas": [{"formula": "(H3O)Br·3H2O", "space_group": "P2_1", "share_of_atoms": 0.438, "formation_energy_eV_per_atom": -0.999, "structure_is_from": "the Materials Project"}, {"formula": "C", "share_of_atoms": 0.375}, {"formula": "CH4", "space_group": "I-43m", "share_of_atoms": 0.156, "formation_energy_eV_per_atom": -0.258, "structure_is_from": "the Materials Project"}, {"formula": "S", "share_of_atoms": 0.031}], "energy_above_that_mixture_meV_per_atom": 239}, "measured": ["Measured at 173 K: a = 8.356 Å, b = 9.562 Å, c = 10.019 Å, α = 71.64°, β = 78.62° and γ = 65.30° (Choi et al., Acta Crystallographica E, 2007; COD 2215281). The relaxed volume is 4.9% smaller. In the measured cell, the relaxed fractional coordinates put every atom but H within 0.30 Å of its measured place, and every H within 0.41 Å. A measured place of H is often rough, above all where it was found with X-rays, which hardly see H and put it too near the atom that it is bonded to."], "notes_on_the_results": {"notes": ["The strongest bonds, judged by their lengths, form separate C₁₃H₁₃O₄SBr groups, and the shortest contact between those is H–O at 1.98 Å. Between atoms other than H it is C–O at 3.08 Å.", "No moments survive from a start with parallel spins.", "The band gap is indirect, from the zone-boundary point k = (0.5, 0.5, 0) to the zone-boundary point k = (0, 0, 0.5). The least direct gap lies at a point near k = (0.27, 0.26, −0.27). Here k is in the reciprocal axes of the conventional cell."]}, "run_times": {"relaxation_and_ground_state": ["The learned potential PET-MAD, first guess at the structure, which DFT may not use (64 atoms): 47 s on 4 vCPUs (AMD EPYC).", "r²SCAN+rVV10 single point (64 atoms, 18 k-points, spin-polarised): 10 s on 16 vCPUs (AMD EPYC).", "r²SCAN+rVV10 relaxation, 2 runs (64 atoms): 33 s (64 k-points, 2 steps) and 68 s (18 k-points, 18 steps) on 16 vCPUs (Intel Xeon).", "r²SCAN+rVV10 single point with band energies, 3 runs (64 atoms, 18 k-points): from 10 s (bands at 30 k-points) to 32 s (bands at 96 k-points) on 16 vCPUs, summing to 65 s.", "Together these used 50 vCPU-minutes."]}}